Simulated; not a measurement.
{"formula": "Ag2PdCr2O6", "space_group": "C2/m", "property": "band gap", "method": {"name": "HSE06, without phonons or spin–orbit coupling", "program": "dft", "known_error": "In our tests on 44 magnetic insulators of 3d metals, HSE06 missed the measured gap, mostly an edge of absorption, by 0.7 eV on average, and was usually too wide."}, "notes": ["HSE06's band edges were sought on its k-mesh, at points where the ground state's bands lie at or near their edges, and where its own levels pointed to a narrower gap. So a place that symmetry doesn't fix is usually taken from those bands, and is only rough.", "Coordinates of k are in the reciprocal axes of the conventional cell.", "The remaining notes are on the crystal's structure and ground state.", "r²SCAN+U can choose the wrong magnetic order, or give one to a crystal that really has none."], "structure": {"cell": {"a": 5.185, "b": 8.944, "c": 6.387, "beta": 104.16}, "sites": [["Ag", "4g", 0, 0.1656, 0], ["Pd", "2c", 0, 0, 0.5], ["Cr", "4h", 0, 0.3384, 0.5], ["O", "4i", 0.3851, 0, 0.6625], ["O", "8j", 0.1191, 0.1685, 0.3366]], "relaxed_in": "r²SCAN+U (U = 1 eV on Cr)", "starting_structure": "a calculated one from the Alexandria database"}, "values": {"band_gap_eV": 2.28, "gap_type": "indirect", "valence_top_at": "zone-boundary point k = (0, 0, 0.5)", "conduction_bottom_at": "near k = (0.29, 1, −0.43)", "least_direct_gap_eV": 2.77, "least_direct_gap_at": "near k = (0.29, 1, −0.43)", "sizes_of_the_largest_moments_within_atomic_spheres_μB": {"Cr": 2.42}}, "ground_state": {"method": "r²SCAN+U", "program": "dft", "energy_above_hull_meV_per_atom": 43, "band_gap_eV": 1.13, "magnetic_order": "antiferromagnetic"}, "run_times": {"this_property": ["HSE06 single point with band energies (11 atoms, 48 k-points, bands at 4 k-points, spin-polarised): 38 s on 16 vCPUs (AMD EPYC)."]}}